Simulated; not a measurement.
{"formula": "Cu2CdSnTe4", "space_group": "I-42m", "property": "point defect", "of": {"defect": "Cu on Cd's site"}, "method": {"name": "DD-RSH-CAM supercell at one k-point, with the atoms held where r²SCAN+rVV10 left them after a search in PBEsol, and corrected for its size", "program": "VASP 6.6.1, with our DFT code for the band gap and the permittivities, and pydefect 0.10.1 for the correction", "known_error": "This sort of defect wasn't checked systematically, but donors' levels deeper than 0.1 eV were 0.4 eV from measured ones on average, and anion vacancies' 0.2 eV."}, "notes": ["Those differ slightly, which adds to the error of any difference between the runs, and can by itself fail a check.", "Charges from +1 to −3 were calculated, in a supercell of 48 atoms whose images lie 11.6 Å apart. There, at one mean-value k-point, away from Γ, VASP relaxed twelve defect structures with PBEsol, and then, with r²SCAN+rVV10, the best at each charge that the defect held. A relaxation stops, often at its first step in the second functional, once it is predicted to gain under 4 meV more in the first or 8 meV in the second, and that gain is counted. One that runs out of steps may have up to 50 meV left. The size correction (after Kumagai and Oba) uses a static permittivity of 12.9 to 13.7 by axis, from our DFT code's perturbation theory with r²SCAN. That functional gives this crystal a direct gap of only 0.21 eV, so the permittivity is a rough one, from a coarse k-mesh that avoids the points of high symmetry.", "Where Cu has a partly filled d or f shell, its levels are less sure, since its structures and spins are r²SCAN's, and a hybrid too can misplace such a shell.", "Only the nearest neighbours are listed, so longer bonds may be left out.", "A shallow level's depth isn't the hybrid's own, since the model takes its mass and permittivity from the study in r²SCAN.", "The remaining notes are on the crystal's structure and ground state.", "r²SCAN+rVV10 puts Cu's and Ag's filled d levels too high, so such a compound's gap is typically 0.6 to 1.1 eV too narrow, and can close.", "With spin–orbit coupling a gap in r²SCAN+rVV10 is usually too narrow, so it needn't be nearer the real one than the gap without."], "caution": "Some of these results are doubtful; see the notes after them.", "structure": {"cell": {"a": 6.218, "c": 12.299}, "sites": [["Cu", "4d", 0, 0.5, 0.25], ["Cd", "2a", 0, 0, 0], ["Sn", "2b", 0, 0, 0.5], ["Te", "8i", 0.2479, 0.2479, 0.358]], "relaxed_in": "r²SCAN+rVV10", "starting_structure": "a calculated one from the Materials Project"}, "values": {"host_band_gap_eV": 0.85, "stable_charges": [0, -1], "transition_levels": [{"charges": "0/-1", "above_valence_band_eV": 0.04, "below_conduction_band_eV": 0.82, "kind": "shallow acceptor"}]}, "ground_state": {"method": "r²SCAN+rVV10", "program": "our DFT code", "energy_above_hull_meV_per_atom": 12, "magnetic_order": "none"}, "notes_on_the_results": {"notes": ["VASP then ran DD-RSH-CAM on two of the defect's structures and on the perfect cell, with the atoms held. Those are the states that were stable in r²SCAN or might become so, and the hybrid hasn't tested any other charge. The valence-band top is the perfect cell's highest level, moved by r²SCAN's step from its k-point to the true top, and the gap of 0.9 eV is DD-RSH-CAM's by our DFT code. Spin–orbit coupling is left out, and may narrow that gap by up to a few tenths of an eV. DD-RSH-CAM's share of exact exchange falls from 100% at short range to 7% at long range, which is the inverse of the crystal's electronic permittivity, and is half way between at 0.4 Å. In our tests DD-RSH-CAM gives Cu₂O its measured gap, but makes those of CuCl, CuBr and CuI 0.5 to 0.8 eV too wide.", "As the Fermi level rises through the gap, the defect's charge goes from 0 to −1. (0/−1) is shallow: no deeper state of its hole was found, and a hydrogen-like model with a calculated band mass of 0.45 free-electron masses binds it by roughly 0.036 eV. No positive state was found to be stable in the gap.", "Counting from the valence-band top, the study from r²SCAN+rVV10's energies, in HSE06's gap of 0.7 eV, has (0/−1) shallow, about 0.036 eV from the valence-band top by a hydrogen-like model.", "At a charge of −1, it has 4 Te at 2.59 Å, where Cd had 4 Te at 2.82 Å.", "In DD-RSH-CAM some of the charge is in a band at a charge of 0, so that state is left out.", "These further numbers aren't settled. A state at a charge of 0 isn't counted, since some of the charge is in a band. If it is counted, then by DD-RSH-CAM's own states, at 0 and −1, (0/−1) lies 0.18 eV above the valence-band top. The energy of so spread a hole depends on the cell. At its one k-point, the perfect crystal's highest filled level lies 0.13 eV below the valence-band top, and the hole gains up to 0.12 eV by exchange with itself."]}, "run_times": {"this_property": ["Our DFT code, r²SCAN DFPT permittivity and Born charges with their ground state (8 atoms, 144 k-points, 9×9×9 k-mesh for the density and further k-points of its own for the field's response): 83 s on 16 vCPUs (AMD EPYC).", "Our DFT code, RPA@r²SCAN dielectric matrix at one q-point with its ground state (8 atoms, 4 k-points, 992 empty bands, 150 eV screening cutoff): 25 s on 16 vCPUs (AMD EPYC).", "Our DFT code, DD-RSH-CAM single point, 2 runs (8 atoms, 75 k-points): 67 s to 1.8 min each on 16 vCPUs.", "Our DFT code, DD-RSH-CAM's screened stand-in single point with band energies, 2 runs (8 atoms, 75 k-points): 77 s (bands at 3 k-points) and 97 s (bands at 2 k-points) on 16 vCPUs (AMD EPYC).", "Our DFT code, r²SCAN single point, 2 runs (8 atoms): 9 s (36 k-points) and 13 s (144 k-points) on 4 vCPUs (AMD EPYC).", "Our DFT code, r²SCAN single point with band energies, 4 runs (8 atoms): from 9 s (5×5×5 k-mesh, bands at 3 k-points) to 23 s (5×5×5 k-mesh, bands at 61 k-points) on 4 vCPUs (AMD EPYC), summing to 54 s.", "Our DFT code, HSE06 single point with band energies, 2 runs (8 atoms, 75 k-points): 79 s (bands at 2 k-points) and 1.8 min (bands at 3 k-points) on 16 vCPUs (AMD EPYC).", "Our DFT code, HSE06 single point (8 atoms, 75 k-points): 40 s on 16 vCPUs (AMD EPYC).", "Our DFT code, r²SCAN DFPT permittivity and Born charges with their ground state (8 atoms, 32 k-points): 8.8 min on 4 vCPUs (AMD EPYC).", "Our DFT code, r²SCAN DFPT Γ-point phonons with their ground state (8 atoms, 32 k-points): 29 min on 4 vCPUs (AMD EPYC).", "pydefect, finite-size charge corrections, 12 runs: 2 to 3 s each on 4 vCPUs (AMD EPYC), summing to 26 s.", "Its runs, timed or not, include those on the perfect crystal, and the semilocal search for the defect's structures."]}}